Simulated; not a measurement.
{"step": "NH3* + F* → NH2* + HF*", "face": "Rh(100)", "about": "Part of a network of reactions for the thermal atomic layer deposition of Rh on itself. The slab was cut from the crystal at rev-vdW-DF2's lattice (a = 3.811 Å), and is 7.6 Å thick, with its lowest 60% of atoms held. In rev-vdW-DF2 its surface energy is 14% above that of the lowest face that was tried, (111). In rev-vdW-DF2's tests of this slab with Cl, CO and an adatom, a finer k-mesh than the energies' moved an energy of adsorption by up to 0.01 eV (0.6%), a wider cell (where the site was the same) by 0.007 eV (0.4%), and more held layers by 0.02 eV (1.1%), where the percentages are of those energies' mean size.", "method": "Plane-wave PAW DFT in our DFT code. rev-vdW-DF2 made the structures and vibrations, from starts that learned potentials proposed, and r²SCAN+rVV10, optB88-vdW and RPBE are single points on those structures. optB88-vdW is close kin to rev-vdW-DF2, so their agreement shows little, and RPBE has no dispersion, so it binds large fragments too weakly. A star marks what is adsorbed. Each fragment is alone in its cell on a clean face, where a film that grows is crowded and rough. Energies are electronic, with no zero-point energy unless they say so. The slab is Rh80, with its lowest 48 atoms held, in a cell of 1.16 nm² by 22.5 Å, with a dipole correction. Its k-mesh is 2×2 shifted for structures and 3×3 for energies, which are extrapolated from a Gaussian smearing of 0.2 eV. Each energy had a search for lower electronic states. rev-vdW-DF2's also tested for a magnet, and the other methods have spin only where it found one. Wavenumbers are with the slab held still, so by the reduced mass the stretch of a bond to one of its atoms is too low, by up to about half where that atom is much the lighter. Reactants and products are each at their lowest found, and apart, from runs that aren't among those timed here. Atoms count as bonded within 1.22 times the sum of their covalent radii plus 0.1 Å, and hollows of different stacking aren't told apart.", "search": "The learned potential PET-MAD began 18 scans and 40 guesses with the bonds half made, and refined the lowest, which it also tried at 24 other places. Another learned potential climbed from 32 copies of the lowest tops. DFT tried 2 of the lowest paths, and a lower one may exist. Moves between sites and conformers are taken to be faster than the step. One calculator jumped between all these structures, which is the likely cause of any warning on its trajectory's energy.", "known_errors": ["Against 15 barriers of small molecules on Ru, Rh, Ir and NiAl, derived from measurements (three are those of functionals that match molecular beams, one of them RPBE), the mean absolute error was 0.41 eV (46% of the mean size) in rev-vdW-DF2, 0.50 (55%) in r²SCAN+rVV10, 0.35 (39%) in optB88-vdW and 0.16 (18%) in RPBE. On average rev-vdW-DF2 put the 7 from the gas 0.56 eV (77%) too low, the 5 splittings on the surface 0.29 eV (31%) too low and the 3 recombinations 0.28 eV (22%) too high. In rev-vdW-DF2, 29 differences between them of over 0.2 eV (0.87 on average) were 58% off, and 86% had the right sign. So rev-vdW-DF2 missed our pass mark (0.2 eV and 25%, with differences under 50% off and 85% right in sign). RPBE met it. Trends between faces are barely tested. No measured case had a halogen, a precursor or a large ligand, or was on Mo or a silicide.", "A random 162 steps were searched again on PET-MAD alone, about three times as hard and from another seed. In rev-vdW-DF2 its top was over 0.1 eV lower (about 14% of a typical barrier) in 24, and that much higher in 11. Only 10 of the lower ones were converged saddles that lead to the products, and those were at most 0.5 eV lower.", "As a test of the program alone, VASP made r²SCAN+rVV10 single points on the same structures for 1099 steps of smaller fragments without spin. Its barriers differed from our DFT code's by a mean 0.004 eV (0.6% of their mean size), and by at most 0.03."], "outcome": "The top is a saddle that was converged on DFT's forces, with a negative curvature along its mode. DFT relaxations from its two sides gave the structures before and after it. Those could stop at 0.05 eV/Å, so either may be a shelf and no true minimum.", "top_above_the_reactants_eV": {"rev-vdW-DF2": 0.63, "r²SCAN+rVV10": 0.69, "optB88-vdW": 0.68, "RPBE": 0.68, "range": "0.06 eV, 9% of their mean size (0.06 eV without RPBE)"}, "reaction_energy_eV": {"rev-vdW-DF2": 0.28, "r²SCAN+rVV10": 0.4, "optB88-vdW": 0.33, "RPBE": 0.2, "range": "0.20 eV, 66% of their mean size (0.12 eV without RPBE)", "signs": "agree"}, "rates": {"about": "By transition-state theory, at kT/h over the highest in free energy of the top and the two sides, with no tunnelling, diffusion or count of equivalent paths. Where two fragments meet, a constant is per site, and is to be multiplied by both coverages. The adsorbate's atoms vibrate harmonically on a rigid slab, with imaginary modes and those under 50 cm⁻¹ raised to that, which understates the entropy of what is loosely bound.", "°C": [200, 300, 400], "forward": {"rev-vdW-DF2_zero_point_change_to_the_top_eV": -0.13, "rev-vdW-DF2_prefactor_over_the_top_at_300_°C_per_s": "4.6e+11", "log10_rate_constant_per_s": {"rev-vdW-DF2": [6.3, 7.3, 7.9], "r²SCAN+rVV10": [5.8, 6.8, 7.5], "optB88-vdW": [5.8, 6.8, 7.5], "RPBE": [5.8, 6.8, 7.5], "range": [0.5, 0.5, 0.4], "range_without_RPBE": [0.5, 0.5, 0.4]}}, "backward": {"rev-vdW-DF2_zero_point_change_to_the_top_eV": -0.04, "rev-vdW-DF2_prefactor_over_the_top_at_300_°C_per_s": "2.0e+11", "log10_rate_constant_per_s": {"rev-vdW-DF2": [8.0, 8.5, 8.9], "r²SCAN+rVV10": [8.7, 9.1, 9.3], "optB88-vdW": [8.1, 8.6, 9.0], "RPBE": [6.6, 7.4, 7.9], "range": [2.1, 1.7, 1.4], "range_without_RPBE": [0.7, 0.6, 0.4]}}}, "in_rev-vdW-DF2": {"apart": {"NH3*": "N to 1 Rh", "F*": "F to 2 Rh", "HF*": "no bond to the slab", "NH2*": "N to 2 Rh"}, "along_the_path": {"before": {"eV_against_the_top_on_the_structures_mesh": -0.87, "parting_N1–H2_Å": 1.03, "forming_H2–F5_Å": 1.84, "bonded": "N to 1 Rh; F to 2 Rh"}, "top": {"eV_against_the_top_on_the_structures_mesh": 0.0, "parting_N1–H2_Å": 1.43, "forming_H2–F5_Å": 1.08, "bonded": "N to 2 Rh; F to 1 Rh"}, "after": {"eV_against_the_top_on_the_structures_mesh": -0.44, "parting_N1–H2_Å": 2.94, "forming_H2–F5_Å": 0.96, "bonded": "N to 2 Rh"}}, "at_the_top": {"bonds_to_the_slab_Å": {"N1–Rh(s)": [2.14, 2.33], "F5–Rh(s)": [2.26]}, "own_bonds_Å": {"N1–H3": 1.02, "N1–H4": 1.03, "H2–F5": 1.08}, "bader_charge_e": -0.43, "bader_charges_e": {"N1": -1.09, "H2": 0.62, "H3": 0.37, "H4": 0.37, "F5": -0.71}, "work_function_eV": {"clean": 5.37, "with_it": 5.12}, "d_band_centre_of_the_bonded_atoms_when_clean_eV": -1.69, "largest_move_of_a_slab_atom_Å": 0.09, "wavenumbers_cm-1": "370i 80 104 160 283 351 458 601 774 1173 1258 1424 1487 3275 3408", "structure_Å": "N1 0.00 0.00 1.81; H2 0.99 0.99 2.09; H3 -0.87 0.06 2.34; H4 0.60 -0.67 2.31; F5 1.91 1.54 2.22; Rh(s) -0.19 -1.23 0.07; Rh(s) -0.22 1.49 0.04; Rh(s) 2.58 1.49 0.06"}}, "notes_on_the_results": {"doubts": ["The minimum just before the top, with the reactants side by side, lies 0.24 eV below them apart, so the barrier from there is that much higher."]}, "run_times": ["a search for a fragment's poses with the learned potential PET-MAD (84 atoms): 119 s on 16 vCPUs (AMD EPYC).", "a search for a step's saddles with the learned potential PET-MAD (85 atoms): 1,731 s on 16 vCPUs (AMD EPYC).", "rev-vdW-DF2 search for a saddle and its ends in our DFT code, with the learned potential PET-MAD choosing the steps (85 atoms): 624 s on 16 vCPUs (AMD EPYC).", "rev-vdW-DF2 relaxation of a slab in our DFT code (80 atoms): 67 s on 16 vCPUs (Intel Xeon).", "rev-vdW-DF2 single point on a slab in our DFT code, with a search for lower electronic states, 3 runs (80 to 85 atoms): 26 to 531 s each on 16 vCPUs (AMD EPYC, Intel Xeon).", "r²SCAN+rVV10 single point on a slab in our DFT code, with a search for lower electronic states, 2 runs (80 to 85 atoms): 309 to 628 s each on 16 vCPUs (Intel Xeon).", "optB88-vdW single point on a slab in our DFT code, with a search for lower electronic states, 2 runs (80 to 85 atoms): 78 to 98 s each on 16 vCPUs (AMD EPYC, Intel Xeon).", "RPBE single point on a slab in our DFT code, with a search for lower electronic states, 2 runs (80 to 85 atoms): 41 to 102 s each on 16 vCPUs (Intel Xeon).", "searches for saddles and their ends with a learned potential, and not DFT (85 atoms): 31 s on one shared H100.", "rev-vdW-DF2 force constants of an adsorbate by finite differences in our DFT code (85 atoms): 1,171 s on 16 vCPUs (Intel Xeon)."]}